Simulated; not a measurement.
{"formula": "In(IO3)3", "space_group": "P6_3", "property": "Bader charges", "method": {"name": "r²SCAN, with Bader's analysis of the density", "program": "our DFT code", "known_error": "In our tests on over 100 crystals, our DFT code's and VASP's mean charges of an element differed by 0.01 e in the median, and by about 0.3 e at most, in perchlorates, where our DFT code's match a calculation with all the electrons."}, "notes": ["Sites are numbered by element in the order of the structure's list, and are given only where an element's atoms differ by 0.05 e or more.", "A Bader charge is not an oxidation state: in a salt it's usually smaller, and in an alloy it also counts how the atoms share the space.", "Our own script averages the atoms' charges, and gives any maximum of the density on a bond between two like atoms of a non-metal or metalloid to those atoms.", "The values leave out spin–orbit coupling.", "The remaining notes are on the crystal's structure and ground state.", "A real form can lie above another if it is made at high pressure or temperature. DFT can also misrank two forms, as r²SCAN puts rutile above anatase, and hcp Co above bcc.", "The gap in r²SCAN is typically 20 to 30% too narrow, by our tests."], "caution": "The crystal's structure or ground state is in some doubt; see the notes after the results.", "structure": {"cell": {"a": 9.617, "c": 5.29}, "sites": [["In", "2b", "1/3", "2/3", 0], ["I", "6c", 0.0191, 0.3342, 0.6401], ["O", "6c", 0.0558, 0.2289, 0.8841], ["O", "6c", 0.12, 0.5389, 0.7743], ["O", "6c", 0.1822, 0.714, 0.2415]], "relaxed_in": "r²SCAN", "starting_structure": "a measured one from the Crystallography Open Database"}, "values": {"mean_charges_e": {"In": 2.07, "I": 2.71, "O": -1.13}, "charges_of_unlike_sites_e": {"O1": -1.07, "O2": -1.18, "O3": -1.15}, "mean_basin_volumes_Å3": {"In": 11.5, "I": 17.4, "O": 16.4}}, "ground_state": {"method": "r²SCAN", "program": "our DFT code", "energy_above_hull_meV_per_atom": 9, "magnetic_order": "none"}, "notes_on_the_results": {"notes": ["The remaining notes are on the crystal's structure and ground state.", "The crystal lies 9 meV per atom above another structure of this formula, a measured one (COD 4503557) in space group R-3."]}, "run_times": {"this_property": ["Our DFT code, r²SCAN single point with Bader charges (26 atoms, 112 k-points): 22 s on 16 vCPUs (AMD EPYC)."]}}